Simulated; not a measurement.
{"formula": "C6H8FeN10O2S2", "space_group": "C2/c", "property": "Bader charges", "method": {"name": "r²SCAN+rVV10, with Bader's analysis of the density", "program": "our DFT code", "known_error": "In our tests on over 100 crystals, our DFT code's and VASP's mean charges of an element differed by 0.01 e in the median, and by about 0.3 e at most, in perchlorates, where our DFT code's match a calculation with all the electrons."}, "notes": ["Sites are numbered by element in the order of the structure's list, and are given only where an element's atoms differ by 0.05 e or more.", "A Bader charge is not an oxidation state: in a salt it's usually smaller, and in an alloy it also counts how the atoms share the space.", "Our own script averages the atoms' charges, and gives any maximum of the density on a bond between two like atoms of a non-metal or metalloid to those atoms.", "Electrons between the atoms, as in an electride, count as an atom's unless the density has a maximum there.", "The remaining notes are on the crystal's structure and ground state.", "Without a U, r²SCAN+rVV10 can turn an insulating salt or complex with moments into a metal.", "r²SCAN+rVV10 can give a metal moments that are too large, or that the real one lacks, and can choose the wrong order."], "caution": "The crystal's structure or ground state is in some doubt; see the notes after the results.", "structure": {"cell": {"a": 21.914, "b": 5.615, "c": 11.437, "beta": 99.34}, "sites": [["Fe", "4c", 0.25, 0.25, 0], ["C", "8f", 0.1105, 0.1214, 0.0039], ["C", "8f", 0.1158, 0.1758, 0.6278], ["C", "8f", 0.1483, 0.4225, 0.355], ["O", "8f", 0.2484, 0.0204, 0.8523], ["N", "8f", 0.0133, 0.0729, 0.5384], ["N", "8f", 0.0756, 0.0386, 0.5537], ["N", "8f", 0.1689, 0.0816, 0.046], ["N", "8f", 0.1723, 0.1062, 0.6244], ["N", "8f", 0.1949, 0.4838, 0.898], ["H", "8f", 0.0917, 0.2552, 0.9409], ["H", "8f", 0.1011, 0.3209, 0.6789], ["H", "8f", 0.2266, 0.0448, 0.7718], ["H", "8f", 0.2342, 0.3602, 0.6411], ["S", "8f", 0.0832, 0.3085, 0.2957]], "relaxed_in": "r²SCAN+rVV10", "starting_structure": "a measured one from the Crystallography Open Database"}, "values": {"mean_charges_e": {"Fe": 1.7, "C": 0.87, "O": -1.26, "N": -0.82, "H": 0.41, "S": 0.24}, "charges_of_unlike_sites_e": {"C1": 1.06, "C2": 1.08, "C3": 0.48, "N1": -0.04, "N2": -0.96, "N3": -0.82, "N4": -0.81, "N5": -1.46, "H1": 0.19, "H2": 0.2, "H3": 0.63, "H4": 0.63}, "mean_basin_volumes_Å3": {"Fe": 8.8, "C": 9.7, "O": 17.8, "N": 13.5, "H": 3.7, "S": 32.6}}, "ground_state": {"method": "r²SCAN+rVV10", "program": "our DFT code", "energy_above_hull_meV_per_atom": 338, "magnetic_order": "ferromagnetic", "kind_of_order_is_decided_in_this_method": false}, "notes_on_the_results": {"notes": ["The basins leave out 4% of the cell, where the density is under 0.001 electrons per bohr³.", "The remaining notes are on the crystal's structure and ground state.", "The magnetic order is undecided, since the lowest states are too close to rank with confidence.", "The ground state's Fermi level lies about 0.3 eV above a gap of about 1.3 eV, with 2 electrons between them for every 58 atoms, and about 0.9 eV below a gap of about 1.4 eV, with 8 holes between them for every 58 atoms."]}, "run_times": {"this_property": ["Our DFT code, r²SCAN+rVV10 single point with Bader charges, with its SCF unconverged (58 atoms, 144 k-points, spin-polarised): 11 min on 16 vCPUs (AMD EPYC).", "Our DFT code, r²SCAN+rVV10 single point with Bader charges (58 atoms, 144 k-points, spin-polarised): 16 min on 32 vCPUs (AMD EPYC).", "Together these used 12 vCPU-hours."]}}